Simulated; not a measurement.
{"formula": "AgSbO(SeO3)2", "space_group": "Cmcm", "property": "refractive index and optical absorption", "method": {"name": "r²SCAN+rVV10 by independent particles, moved to HSE06's gap, without excitons, local fields, phonons or spin–orbit coupling", "program": "dft", "known_error": "In our tests on 54 crystals with direct gaps over 1.2 eV, it missed the refractive index measured below the gap by 3% on average, while Abbe numbers were about a quarter too high, and absorption near the edge was often only half the measured."}, "notes": ["Local fields would lower the index and the absorption most for light polarised perpendicular to its layers. In our tests on four layered semiconductors, that index less the one within the layers was 0.2 to 0.6 too high, so a large birefringence may be half the real one, and a small one many times too small or of the wrong sign. If p, d or f levels of Sb form a band edge, spin–orbit coupling mixes them, which can brighten a weak or forbidden transition, though not one that parity forbids, and can shrink the spread between polarisations.", "The onsets share the error of HSE06's gap. In our tests on 80 compounds of Cu or Ag, HSE06 missed the measured gap by 0.35 eV on average, and was usually too narrow.", "Coordinates of k are in the reciprocal axes of the conventional cell.", "The remaining notes are on the crystal's structure and ground state.", "r²SCAN+rVV10 puts Cu's and Ag's filled d levels too high, so such a compound's gap is typically 0.8 to 1.5 eV too narrow, and can close."], "caution": "Some of these results are doubtful; see the notes after them.", "values": {"refractive_index_at_long_wavelengths": 1.99, "electronic_permittivity": 3.97, "refractive_index_at_589_nm": 2.04, "refractive_index_at_589_nm_by_polarisation": {"along a": 1.93, "along b": 2.1, "along c": 2.09}, "birefringence_at_long_wavelengths": 0.154, "birefringence_at_589_nm": 0.168, "abbe_number": 28, "onset_of_direct_absorption_at_1_per_μm_eV": 3.55, "onset_above_band_gap_eV": 0.28, "onset_of_direct_absorption_at_10_per_μm_eV": 4.38, "direct_absorption_at_589_nm_per_μm": 0, "efficiency_of_an_ideal_solar_cell_0.5_μm_thick_by_direct_absorption_percent": 0.7}, "structure": {"cell": {"a": 10.713, "b": 7.802, "c": 7.149}, "sites": [["Ag", "4a", 0, 0, 0], ["Sb", "4b", 0, 0.5, 0], ["Se", "8g", 0.2122, 0.2418, 0.25], ["O", "4c", 0, 0.5945, 0.25], ["O", "8g", 0.1516, 0.046, 0.25], ["O", "16h", 0.1305, 0.3252, 0.056]], "relaxed_in": "r²SCAN+rVV10", "starting_structure": "a guess, made by putting other elements into another crystal's structure, and relaxing or resizing it with learned potentials"}, "ground_state": {"method": "r²SCAN+rVV10", "program": "dft", "energy_above_hull_meV_per_atom": 0, "magnetic_order": "none"}, "notes_on_the_results": {"notes": ["Every transition is moved up by 1.09 eV, which makes the least direct gap 3.27 eV, as in HSE06. That is also its band gap.", "The transition across r²SCAN+rVV10's least direct gap, at the zone-boundary point k = (1, 0, 0), is forbidden or nearly so: its Kane energy 2|p|²/m is under 0.01 eV. The first transition at that point whose mean Kane energy is 1 eV or more lies 1.49 eV higher.", "Some polarisation reaches 1 per μm at 3.50 eV, but from 3.76 to 4.25 eV none does, and only at 4.34 eV do they all. By axis, it is first reached at 3.50 eV along a, 3.57 eV along b and 4.28 eV along c. In between, the strongest absorption falls back to 0.44 per μm, at 4.00 eV.", "Up to 10 eV, the mean ε₂, smoothed, has peaks of 1.3 at 4.5 eV, 4.7 at 7.2 eV and 4.4 at 8.9 eV.", "A weaker band lies below the main absorption, and the onset at 1 per μm may be either's."]}, "run_times": {"this_property": ["HSE06 single point with band energies (22 atoms, 48 k-points, bands at 5 k-points): 53 s on 16 vCPUs (AMD EPYC).", "r²SCAN+rVV10 single point with independent-particle optics, 2 runs (22 atoms, 60 k-points): 39 s (1 k-point for the optics, 32 empty bands) and 11 min (65 empty bands) on 4 vCPUs (AMD EPYC).", "Together these used 59 vCPU-minutes."]}}